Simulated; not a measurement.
{"formula": "W3MnB3", "space_group": "Cmcm", "property": "magnetic ground state among collinear orders", "method": {"name": "r²SCAN", "program": "dft", "known_error": "On metals of V to Ni other than oxides and halides in our tests, it told rightly whether a magnet has a net moment or is an antiferromagnet in 82 of 96, made strong magnets' net moments 14% too large on average, and gave moments to 13 of 22 that have no magnetic order. Its competing phases and elements may have used any of our builds. Put on one zero, their energies agreed within 0.13 meV per atom in nine of ten, but about one magnetic run in fifty ended in another state."}, "notes": ["The moments are spins alone, and a site's is that within a sphere whose radius is about 0.4 of its atom's shortest bond.", "A label such as W1 counts that element's sites, in the structure's order.", "The values with spin–orbit coupling rest on a further run, with no atom moved and the spins started along c. All the others leave it out.", "Moments that are too large can reverse the polarisation's sign, as they do in iron.", "In our tests r²SCAN made most magnetic metals' net moments too large, a few by over half. A weak moment can be several times too large, and even a large one may not be real."], "caution": "Some of these results are doubtful; see the notes after them.", "structure": {"cell": {"a": 3.154, "b": 8.494, "c": 10.918}, "sites": [["W", "4c", 0, 0.0057, 0.25], ["W", "8f", 0, 0.294, 0.1077], ["Mn", "4a", 0, 0, 0], ["B", "4c", 0, 0.7138, 0.25], ["B", "8f", 0, 0.4073, 0.607]], "relaxed_in": "r²SCAN", "starting_structure": "a calculated one, made by putting other elements into a structure from the Materials Project or the Crystallography Open Database and relaxing it with the learned potential PET-OMat"}, "values": {"magnetic_order": "ferromagnetic", "kind_of_order_is_decided_in_this_method": false, "net_moment_μB_per_formula_unit": 1.86, "magnetisation_T": 0.3, "site_moments_μB": {"W1": -0.03, "Mn": 1.84}, "spin_polarisation_at_fermi_level_percent": -1, "with_spin_orbit": {"sizes_of_spin_moments_μB": {"Mn": 1.85}, "net_spin_moment_μB_per_formula_unit": 1.89}, "without_it_on_the_same_k_points": {"sizes_of_spin_moments_μB": {"Mn": 1.85}, "net_spin_moment_μB_per_formula_unit": 1.88}, "list_of_orders": [{"order": "parallel spins", "energy_meV_per_magnetic_atom": 0}, {"order": "spins opposed in half of the Mn–Mn pairs at 3.15 Å, 1/4 at 4.53 Å and none at 5.46 Å", "energy_meV_per_magnetic_atom": 3.7}, {"order": "spins opposed in none of the Mn–Mn pairs at 3.15 Å, all at 4.53 Å and none at 5.46 Å", "energy_meV_per_magnetic_atom": 6.9}, {"order": "spins opposed in none of the Mn–Mn pairs at 3.15 Å, none at 4.53 Å and half at 5.46 Å", "energy_meV_per_magnetic_atom": 23}, {"order": "spins opposed in all of the Mn–Mn pairs at 3.15 Å, half at 4.53 Å and none at 5.46 Å", "energy_meV_per_magnetic_atom": 80}]}, "ground_state": {"method": "r²SCAN", "program": "dft", "energy_above_hull_meV_per_atom": 34}, "notes_on_the_results": {"notes": ["By their coarse meshes of k-points, the list's energies can be several meV off.", "The polarisation is averaged over about 0.1 eV, and is negative since it favours the minority spin.", "The magnetic order is undecided, since the lowest states are too close to rank with confidence. One of them has opposed spins and no net moment, and the values are for another.", "This is the lowest state found from 17 collinear starts. The list's distances and energies, per Mn, are from rougher runs with fewer k-points, on the structure relaxed from parallel spins. With the two compared states relaxed and with the full k-points, the best other state (spins opposed in none of the pairs at 3.15 Å, all at 4.53 Å and none at 5.46 Å) lies 1.2 meV per Mn higher. The list leaves out further states, from +26 up.", "By our own fit to the orders' energies, the couplings compete. So a non-collinear order, which this search leaves out, may be lower."]}}